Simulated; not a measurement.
{"series": "NH_S in monolayer MoS₂", "what_changes": "the biaxial strain", "about": "These values are gathered from the members' own records, and the series may have further members that aren't given here. A pair of members is compared in the methods that have both. The methods disagree on it if two put it in opposite orders, each by more than any stated margin, and it's otherwise too close to tell if one is within that margin. Signs are counted likewise. A percentage is null where the mean size is within the margin. Agreement between methods doesn't show that they're right.", "quantities": [{"quantity": "the neutral defect's formation energy, with every element from its own phase, in eV", "methods_and_checks": ["Plane-wave DFT, of single defects or pairs in free-standing monolayers, in cells of 72 to 252 sites at Γ, with no spin–orbit coupling. Each charge's lowest shape and spin was searched for, and charged cells are corrected to a lone defect. HSE06, r²SCAN+rVV10 and rev-vdW-DF2 are relaxed on their own lattices. The screened hybrid, whose exact exchange follows the sheet's screening, is a single point on HSE06's structure. X_Y is X on a site of Y, v a vacancy, ad an adatom and i an interstitial. The levels missed their lab check, by about 15% of the gap against 12 that were measured on substrates, and ordered those no better than chance. HSE06's type of doping was right in 24 of 26 cases. No formation energy was checked against a measurement."], "members": [{"member": "-2%", "HSE06": 0.09, "r²SCAN+rVV10": -0.12, "rev-vdW-DF2": -0.04}, {"member": "0%", "HSE06": 0.28, "r²SCAN+rVV10": 0.08, "rev-vdW-DF2": 0.14}, {"member": "+2%", "HSE06": 0.47, "r²SCAN+rVV10": 0.27, "rev-vdW-DF2": 0.31}, {"member": "+4%", "HSE06": 0.65, "r²SCAN+rVV10": 0.45, "rev-vdW-DF2": 0.47}], "agreement": {"margin": 0.1, "all methods": {"on_each_member's_sign": {"agree": 2, "disagree": 0, "too_close_to_tell": 2}, "on_each_pair's_order": {"agree": 6, "disagree": 0}}, "r²SCAN+rVV10 against HSE06": {"on_each_member's_sign": {"agree": 2, "disagree": 0, "too_close_to_tell": 2}, "on_each_pair's_order": {"agree": 6, "disagree": 0}, "mean_difference": -0.202, "mean_absolute_difference_as_percent_of_the_mean_size": 54.4, "mean_absolute_difference_in_changes_between_members_as_percent_of_their_mean_size": 1.6}, "rev-vdW-DF2 against HSE06": {"on_each_member's_sign": {"agree": 3, "disagree": 0, "too_close_to_tell": 1}, "on_each_pair's_order": {"agree": 6, "disagree": 0}, "mean_difference": -0.153, "mean_absolute_difference_as_percent_of_the_mean_size": 40.9, "mean_absolute_difference_in_changes_between_members_as_percent_of_their_mean_size": 9.1}}}]}